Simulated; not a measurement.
{"formula": "GeSi", "space_group": "P-6m2", "property": "band gap under pressure", "method": {"name": "r²SCAN, from cells of slightly less and more volume with the shape and atoms relaxed, at 0 K", "program": "dft", "known_error": "In our tests of r²SCAN on nine mostly stiff crystals without moments, the gap's dE/d ln V was on average 1.0 eV from the measured one and its dE/dP 7 meV per GPa, though a soft crystal's error per GPa can be many times that."}, "caution": "Some of these results are doubtful; see the notes after them.", "structure": {"cell": {"a": 3.907, "c": 6.454}, "sites": [["Ge", "2g", 0, 0, 0.191], ["Si", "2h", "1/3", "2/3", 0.3166]], "relaxed_in": "r²SCAN", "starting_structure": "a calculated one from the Alexandria database"}, "values": {"gap_slope_with_pressure_meV_per_GPa": 0.8, "gap_slope_with_log_volume_eV": -0.07, "least_direct_gap_slope_with_log_volume_eV": -3.13, "hydrostatic_bulk_modulus_GPa": 84.4}, "ground_state": {"method": "r²SCAN", "program": "dft", "energy_above_hull_meV_per_atom": 24, "band_gap_eV": 0.56, "magnetic_order": "none"}, "notes_on_the_results": {"notes": ["With 2% less and more volume (steps of 0.02 in ln V), and the shape and atoms relaxed, the pressure changes by +1.76 and −1.61 GPa, which is a bulk modulus of 84.4 GPa. Each 1% of volume changes a by 0.34% and c by 0.32%.", "The r²SCAN gap changes by +1 meV when squeezed and by −2 meV when stretched, so dE/d ln V is −0.07 eV and dE/dP is 0.8 meV per GPa.", "The least direct gap changes by +63 meV when squeezed and by −62 meV when stretched, so its dE/d ln V is −3.13 eV and its dE/dP is 37.1 meV per GPa.", "A slope of under 1 eV in the volume is within the method's error, so even its sign is unsure.", "The remaining notes are on the crystal's structure and ground state.", "Another structure of this formula, one from the Materials Project in space group P2_1, lies 16 meV per atom below the crystal.", "At its size, the gap in r²SCAN is typically 20 to 40% too narrow, by our tests, and can be under half the real one."]}, "run_times": {"this_property": ["r²SCAN relaxation in a fixed cell, 5 runs (4 atoms, 600 k-points): from 11 s (1 step) to 25 s (3 steps) on 4 vCPUs (Intel Xeon), summing to 86 s.", "r²SCAN single point with band energies, 3 runs (4 atoms, 320 k-points, bands at 49 k-points): 5 to 9 s each on 4 vCPUs (Intel Xeon), summing to 22 s.", "Together these used 7.2 vCPU-minutes."]}}